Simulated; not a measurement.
{"formula": "BeSnAsP", "space_group": "I2_12_12_1", "property": "point defect", "of": {"defect": "Be vacancy"}, "method": {"name": "DD-RSH-CAM supercell at one k-point, with the atoms held where r²SCAN left them after a search in PBEsol, and corrected for its size", "program": "VASP 6.6.1, with our DFT code for the band gap and the permittivities, and pydefect 0.10.1 for the correction"}, "notes": ["Charges from +2 to −2 were calculated, in a supercell of 48 atoms whose images lie 10.3 Å apart. There, at one mean-value k-point, away from Γ, VASP relaxed 21 defect structures with PBEsol, and then, with r²SCAN, the best at each charge that the defect held. A relaxation stops, often at its first step in the second functional, once it is predicted to gain under 4 meV more in the first or 8 meV in the second, and that gain is counted. One that runs out of steps may have up to 50 meV left. The size correction (after Kumagai and Oba) uses a static permittivity of 12.4 to 12.6 by axis.", "At a charge of 0 or above, the vacancy's holes can bond the anions around it in many ways. So further starting structures brought those anions together, or moved one towards the empty site. The most promising new structures, if any, were also relaxed in r²SCAN, and count where it finds them clearly lower. A still lower one isn't ruled out."], "caution": "Some of these results are doubtful; see the notes after them.", "structure": {"cell": {"a": 5.509, "b": 5.508, "c": 11.087}, "sites": [["Be", "4c", 0, 0.25, 0.1321], ["Sn", "4c", 0, 0.25, 0.6268], ["As", "4b", 0.25, 0.443, 0], ["P", "4a", 0.2026, 0, 0.25]], "relaxed_in": "r²SCAN", "starting_structure": "a calculated one from the Open Quantum Materials Database"}, "values": {"host_band_gap_eV": 1.4, "stable_charges": null, "transition_levels": [{"charges": "+2/+1", "above_valence_band_eV": 0.33, "below_conduction_band_eV": 1.07}, {"charges": "+1/-1", "above_valence_band_eV": null, "below_conduction_band_eV": null}, {"charges": "-1/-2", "above_valence_band_eV": 0.63, "below_conduction_band_eV": 0.77}]}, "ground_state": {"method": "r²SCAN", "program": "our DFT code", "energy_above_hull_meV_per_atom": 8, "magnetic_order": "none"}, "notes_on_the_results": {"notes": ["VASP then ran DD-RSH-CAM on five of the defect's structures and on the perfect cell, with the atoms held. Those are the states that were stable in r²SCAN or might become so, and the hybrid hasn't tested any other charge. The valence-band top is the perfect cell's highest level, moved by r²SCAN's step from its k-point to the true top, and the gap of 1.4 eV is DD-RSH-CAM's by our DFT code. These values leave out spin–orbit coupling, which narrows the ground state's gap by 0.04 eV. DD-RSH-CAM's share of exact exchange falls from 100% at short range to 9% at long range, which is the inverse of the crystal's electronic permittivity, and is half way between at 0.4 Å.", "At a charge of 0 it was run only without spin, between two states that have spin. So a lower state there may have been missed, and the level that skips it isn't settled.", "As the Fermi level rises through the gap, the defect's charge seems to go from +2 to +1, then −1, then −2. (+2/+1) lies 0.33 eV above the valence-band top and 1.07 eV below the conduction-band bottom. (+1/−1) isn't settled, and came out 0.55 eV above the valence-band top and 0.86 eV below the conduction-band bottom. It takes more than one electron at once, but there the charge 0 lies 0.00 eV higher, so near that a negative U isn't shown. (−1/−2) lies 0.63 eV above the valence-band top and 0.77 eV below the conduction-band bottom.", "Counting from the valence-band top, the study from r²SCAN's energies, in HSE06's gap of 1.4 eV, has (+2/+1) at 0.23 eV; (+1/0) at 0.47 eV; (0/−2) at 0.56 eV. That puts (+2/+1) 1.14 eV, (+1/0) 0.91 eV and (0/−2) 0.82 eV below HSE06's conduction-band bottom.", "At a charge of −2, its 2 nearest P (at first 2.20 Å away) move by under 0.05 Å on average, and its 2 nearest As (at first 2.27 Å away) move about 0.15 Å inwards. At a charge of −1, with one unpaired electron and 34% of the atoms' spin on one As, its 2 nearest P (at first 2.20 Å away) move about 0.05 Å inwards, and its 2 nearest As (at first 2.27 Å away) move about 0.1 Å inwards. At a charge of +1, with one unpaired electron and 62% of the atoms' spin on two Sn and two P, one As atom nearby moves 1.9 Å, into the empty site, and then has 2 P at 2.41 Å and 1 As at 2.54 Å. At a charge of +2, one As atom nearby moves 2.1 Å, into the empty site, and then has 2 P at 2.38 Å and 1 As at 2.51 Å.", "At a charge of −1 a carrier has a wide orbital, which in so small a cell gains up to 0.18 eV too much by exchange with itself, so it may be bound that much less.", "At a charge of +1 and +2 it has in effect become As on Be's site beside a vacancy of As. No barrier to that change was calculated, so a plain vacancy may persist, with other levels. Only the nearest neighbours are listed, so longer bonds may be left out.", "The remaining notes are on the crystal's structure and ground state.", "At its size, the gap in r²SCAN is typically 20 to 40% too narrow, by our tests, and can be under half the real one."], "on_the_method": {"known_error": "This sort of defect wasn't checked systematically, but donors' levels deeper than 0.1 eV were 0.4 eV from measured ones on average, and anion vacancies' 0.2 eV."}}, "run_times": {"this_property": ["Our DFT code, r²SCAN DFPT permittivity and Born charges with their ground state (8 atoms, 128 k-points, 432-point k-mesh for the density and further k-points of its own for the field's response): 2.7 min on 16 vCPUs (AMD EPYC).", "Our DFT code, RPA@r²SCAN dielectric matrix at one q-point with its ground state (8 atoms, 4 k-points, 702 empty bands, 150 eV screening cutoff): 13 s on 16 vCPUs (AMD EPYC).", "Our DFT code, DD-RSH-CAM single point (8 atoms, 5×5×5 k-mesh): 58 s on 16 vCPUs (AMD EPYC).", "Our DFT code, DD-RSH-CAM's screened stand-in single point with band energies (8 atoms, 5×5×5 k-mesh, bands at 4 k-points): 1.8 min on 16 vCPUs (AMD EPYC).", "Our DFT code, r²SCAN single point (8 atoms, 48 k-points): 8 s on 4 vCPUs (AMD EPYC).", "Our DFT code, HSE06 single point with band energies (8 atoms, 5×5×5 k-mesh, bands at 4 k-points): 99 s on 16 vCPUs (AMD EPYC).", "Our DFT code, r²SCAN single point with band energies (8 atoms, 128 k-points, bands at 4 k-points): 10 s on 4 vCPUs (AMD EPYC).", "Our DFT code, r²SCAN DFPT Γ-point phonons, permittivity and Born charges with their ground state (8 atoms, 128 k-points, 432-point k-mesh for the density and further k-points of its own for the field's response): 3.2 min on 16 vCPUs (AMD EPYC).", "pydefect, finite-size charge corrections, 20 runs: 2 to 3 s each on 4 vCPUs, summing to 43 s.", "Its runs, timed or not, include those on the perfect crystal, and the semilocal search for the defect's structures."]}}